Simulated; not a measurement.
{"formula": "SrYGa3O7", "space_group": "Cmm2", "property": "band gap", "method": {"name": "HSE06, without phonons or spin–orbit coupling, but for the values that name the coupling", "program": "dft"}, "values": {"band_gap_eV": 4.99, "gap_type": "direct", "valence_top_at": "Γ", "conduction_bottom_at": "Γ", "least_direct_gap_eV": 4.99, "band_gap_with_spin_orbit_eV": 4.98}, "structure": {"cell": {"a": 11.073, "b": 11.364, "c": 5.239}, "sites": [["Sr", "4e", 0, 0.1617, 0], ["Y", "4d", 0.341, 0, 0.0263], ["Ga", "4c", 0.25, 0.25, 0.4991], ["Ga", "4d", 0.1512, 0, 0.4743], ["Ga", "4e", 0, 0.3602, 0.5438], ["O", "2a", 0, 0, 0.3374], ["O", "2b", 0, 0.5, 0.7273], ["O", "4d", 0.1614, 0, 0.8153], ["O", "4e", 0, 0.3762, 0.2001], ["O", "8f", 0.1265, 0.2899, 0.7108], ["O", "8f", 0.2239, 0.1216, 0.2901]], "relaxed_in": "r²SCAN", "starting_structure": "a calculated one from the Materials Project"}, "ground_state": {"method": "r²SCAN", "program": "dft", "energy_above_hull_meV_per_atom": 30, "band_gap_eV": 3.92, "magnetic_order": "none"}, "notes_on_the_results": {"notes": ["The gap with spin–orbit coupling is HSE06's, less the 0.01 eV that the coupling takes from the gap in r²SCAN on this structure."], "on_the_method": {"known_error": "In our tests on crystals other than halides to which it gave 4 to 6 eV, HSE06 missed 14 measured band gaps by 0.4 eV on average, nearly always too narrow, and 28 edges of absorption by as much, either way."}}, "run_times": {"this_property": ["HSE06 single point with band energies (24 atoms, 16 k-points, bands at 1 k-point): 24 s on 16 vCPUs (AMD EPYC).", "r²SCAN+SOC single point with band energies (24 atoms, 24 k-points, with a search for the band edges over many further k-points): 1.8 min on 16 vCPUs (AMD EPYC).", "Together these used 35 vCPU-minutes.", "Of these, the runs added for a study of the band edges with spin–orbit coupling (methods run: r²SCAN+SOC) used 29 vCPU-minutes.", "A calculation may also rest on runs that weren't added for it."]}}